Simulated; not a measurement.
{"formula": "Zn2In2S5", "space_group": "R3m", "property": "relaxed structure and ground state", "method": {"name": "rVV10", "program": "VASP 6.6.1", "in_general": "The crystal is relaxed with density functional theory in VASP, a plane-wave PAW code, using rVV10, a nonlocal van der Waals functional, with spin. DFT starts from a learned potential's guess (PET-MAD or PET-OMat) where that lies near the starting structure, and from the starting structure too where the guess goes far. A few collinear magnetic orders are tried wherever a moment survives, and the relaxation keeps the starting symmetry unless such an order lowers it. All this is at 0 K, for perfectly ordered crystals, without zero-point energy, spin–orbit coupling or a Hubbard U. VASP gives the energies, forces and stresses, and our own optimiser moves the atoms and the cell, with the stress corrected for the finite cutoff."}, "values": {"volume_Å3_per_atom": 22.89, "density_g_per_cm3": 4.2, "formation_energy_eV_per_atom": -0.645, "band_gap_eV": 0.0, "magnetic_order": "none"}, "structure": {"cell": {"a": 3.929, "c": 46.231}, "sites": [["Zn", "3a", 0, 0, 0], ["Zn", "3a", 0, 0, 0.1692], ["In", "3a", 0, 0, 0.4071], ["In", "3a", 0, 0, 0.5852], ["S", "3a", 0, 0, 0.0965], ["S", "3a", 0, 0, 0.2233], ["S", "3a", 0, 0, 0.3522], ["S", "3a", 0, 0, 0.4885], ["S", "3a", 0, 0, 0.9511]], "relaxed_in": "rVV10", "starting_structure": "a calculated one from the Materials Project", "before_relaxation": {"space_group": "R3m", "cell": {"a": 3.922, "c": 46.897}, "sites": [["Zn", "3a", 0, 0, 0], ["Zn", "3a", 0, 0, 0.1711], ["In", "3a", 0, 0, 0.4051], ["In", "3a", 0, 0, 0.5868], ["S", "3a", 0, 0, 0.094], ["S", "3a", 0, 0, 0.2259], ["S", "3a", 0, 0, 0.3517], ["S", "3a", 0, 0, 0.4911], ["S", "3a", 0, 0, 0.9521]]}}, "notes_on_the_results": {"notes": ["Relaxed Zn₂In₂S₅: space group R3m, 9 atoms in the primitive cell, 22.89 Å³ per atom, 4.20 g/cm³", "Neighbours: Zn1 and Zn2 have 4 S at 2.26 to 2.50 Å [ZnS₄ tetrahedron, angles 106 to 113°]. In1 has 4 S (3 at 2.50 and 1 at 2.54 Å) [InS₄ tetrahedron, angles 103 to 115°]. In2 has 6 S (3 at 2.62 and 3 at 2.72 Å) [InS₆ octahedron, angles 85 to 97°]. S1 has 3 In at 2.50 Å. S2 and S5 have 1 Zn at 2.26 to 2.50 Å and 3 In at 2.62 to 2.72 Å. S3 has 3 Zn at 2.43 Å and 1 In at 2.54 Å. S4 has 3 Zn at 2.36 Å. The shortest Zn–Zn distance is 3.93 Å and In–In 3.93 Å.", "The strongest bonds, judged by their lengths, form layers, and the shortest contact between those is Zn–S at 3.36 Å.", "Formation energy: −0.645 eV per atom, from hcp Zn (space group P6_3/mmc), fcc In (space group Fm-3m, not its usual form) and orthorhombic S₈ (space group Fddd).", "Magnetism: no moments. No lower state came from starting with parallel spins.", "Band gap (rVV10): none, or under 0.05 eV, as the valence and conduction bands touch or nearly do. The density of states at the Fermi level, averaged over about 0.1 eV, is under 0.02 per eV per atom."]}, "run_times": {"this_calculation": ["VASP, rVV10 single point, 3 runs (9 atoms, light settings): from 36 s (128 k-points) to 69 s (128 k-points, spin-polarised) on 16 vCPUs (AMD EPYC), summing to 2.7 min.", "The learned potential PET-OMat, finite-difference Hessian to precondition DFT's relaxation, 2 runs (9 atoms): 11 to 13 s each on 4 vCPUs (AMD EPYC).", "VASP, rVV10 relaxation, 2 runs (9 atoms): 3.9 min (121 k-points, 5 steps) and 5.1 min (256 k-points, 3 steps) on 16 vCPUs.", "VASP, rVV10 single point with band energies (9 atoms, 200 k-points, bands at 320 k-points): 6.8 min on 16 vCPUs (Intel Xeon).", "Together these used 5.0 vCPU-hours."]}}